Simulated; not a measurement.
{"series": "Core levels of the products of the adsorption of the methylchlorosilanes on bare NiSi(010), in the setting Pnma, whose b is the shortest axis", "what_changes": "the number of Cl", "about": "These values are gathered from the members' own records, and the series may have further members that aren't given here. A pair of members is compared in the methods that have both. The methods disagree on it if two put it in opposite orders, each by more than any stated margin, and it's otherwise too close to tell if one is within that margin. Signs are counted likewise. A percentage is null where the mean size is within the margin. Agreement between methods doesn't show that they're right.", "quantities": [{"quantity": "Si 2p3/2 binding energy from the Fermi level, in eV", "methods_and_checks": ["Plane-wave PAW DFT in VASP 6.6.1, as the difference of total energies with and without a core hole, corrected on a surface for the hole's periodic images. Each functional takes the same structure, which r²SCAN+rVV10 in our DFT code relaxed, mostly from a learned potential's proposal. Each element's binding energies are tied to one measured line, so the functionals' agreement on their size shows little, and it's their changes between members that test them. The runs have a frozen core, and on our test molecules r²SCAN's 2p shifts of Al, Si, P and S were on average 6 to 7% larger than all-electron PySCF's, by up to 0.6 eV, and some metals' were off by as large a share or more. A small shift whose initial- and final-state parts nearly cancel can be off by a larger one. A member with unlike atoms of an element gives the sort that its note names. Unless the quantity names an element, that atom can be of another element from one member to the next, as the one that binds comes first. Outside metals each face has its own zero, its vacuum level, so a change of binding energy between faces includes that of their potentials, and spectra wouldn't show it as it stands. Members can differ in their site and coverage, and their own records have the known errors."], "members": [{"member": "SiMe3Cl", "note": "2p3/2 of Si in C3H9Si, bonded to 3 C, and to Si of the surface; its sort is unchecked against measurements", "r²SCAN": 99.43, "RPBE": 99.47, "PBEsol": 99.49}, {"member": "SiMe2Cl2", "note": "2p3/2 of Si in C2H6ClSi, bonded to 2 C and Cl, and to Si of the surface; its sort is unchecked against measurements", "r²SCAN": 100.62, "RPBE": 100.61, "PBEsol": 100.62}, {"member": "SiMeCl3", "note": "2p3/2 of Si in CH3Cl2Si, bonded to C and 2 Cl, and to Si of the surface; its sort is unchecked against measurements", "r²SCAN": 101.37, "RPBE": 101.3, "PBEsol": 101.32}, {"member": "SiCl4", "note": "2p3/2 of Si in Cl3Si, bonded to 3 Cl, and to Si of the surface; its sort is unchecked against measurements", "r²SCAN": 101.98, "RPBE": 101.85, "PBEsol": 101.86}], "agreement": {"margin": 0.1, "all methods": {"on_each_member's_sign": {"agree": 4, "disagree": 0}, "on_each_pair's_order": {"agree": 6, "disagree": 0}}, "RPBE against r²SCAN": {"on_each_member's_sign": {"agree": 4, "disagree": 0}, "on_each_pair's_order": {"agree": 6, "disagree": 0}, "mean_difference": -0.0425, "mean_absolute_difference_as_percent_of_the_mean_size": 0.1, "mean_absolute_difference_in_changes_between_members_as_percent_of_their_mean_size": 6.8}, "PBEsol against r²SCAN": {"on_each_member's_sign": {"agree": 4, "disagree": 0}, "on_each_pair's_order": {"agree": 6, "disagree": 0}, "mean_difference": -0.0275, "mean_absolute_difference_as_percent_of_the_mean_size": 0.1, "mean_absolute_difference_in_changes_between_members_as_percent_of_their_mean_size": 7.0}}}, {"quantity": "shift of the named atom's line from the free molecule's, in eV", "methods_and_checks": ["Plane-wave PAW DFT in VASP 6.6.1, as the difference of total energies with and without a core hole, corrected on a surface for the hole's periodic images. Each functional takes the same structure, which r²SCAN+rVV10 in our DFT code relaxed, mostly from a learned potential's proposal. Each element's binding energies are tied to one measured line, so the functionals' agreement on their size shows little, and it's their changes between members that test them. The runs have a frozen core, and on our test molecules r²SCAN's 2p shifts of Al, Si, P and S were on average 6 to 7% larger than all-electron PySCF's, by up to 0.6 eV, and some metals' were off by as large a share or more. A small shift whose initial- and final-state parts nearly cancel can be off by a larger one. A member with unlike atoms of an element gives the sort that its note names. Unless the quantity names an element, that atom can be of another element from one member to the next, as the one that binds comes first. Outside metals each face has its own zero, its vacuum level, so a change of binding energy between faces includes that of their potentials, and spectra wouldn't show it as it stands. Members can differ in their site and coverage, and their own records have the known errors."], "members": [{"member": "SiMe3Cl", "note": "2p3/2 of Si in C3H9Si, bonded to 3 C, and to Si of the surface; counted from free SiMe3Cl's Si bonded to 3 C and Cl; its sort is unchecked against measurements", "r²SCAN": -2.77, "RPBE": -2.8, "PBEsol": -2.67}, {"member": "SiMe2Cl2", "note": "2p3/2 of Si in C2H6ClSi, bonded to 2 C and Cl, and to Si of the surface; counted from free SiMe2Cl2's Si bonded to 2 C and 2 Cl; its sort is unchecked against measurements", "r²SCAN": -2.73, "RPBE": -2.75, "PBEsol": -2.63}, {"member": "SiMeCl3", "note": "2p3/2 of Si in CH3Cl2Si, bonded to C and 2 Cl, and to Si of the surface; counted from free SiMeCl3's Si bonded to C and 3 Cl; its sort is unchecked against measurements", "r²SCAN": -3.06, "RPBE": -3.09, "PBEsol": -2.96}, {"member": "SiCl4", "note": "2p3/2 of Si in Cl3Si, bonded to 3 Cl, and to Si of the surface; counted from free SiCl4's Si bonded to 4 Cl; its sort is unchecked against measurements", "r²SCAN": -3.5, "RPBE": -3.53, "PBEsol": -3.4}], "agreement": {"margin": 0.1, "all methods": {"on_each_member's_sign": {"agree": 4, "disagree": 0}, "on_each_pair's_order": {"agree": 5, "disagree": 0, "too_close_to_tell": 1}}, "RPBE against r²SCAN": {"on_each_member's_sign": {"agree": 4, "disagree": 0}, "on_each_pair's_order": {"agree": 5, "disagree": 0, "too_close_to_tell": 1}, "mean_difference": -0.0275, "mean_absolute_difference_as_percent_of_the_mean_size": 0.9, "mean_absolute_difference_in_changes_between_members_as_percent_of_their_mean_size": 1.2}, "PBEsol against r²SCAN": {"on_each_member's_sign": {"agree": 4, "disagree": 0}, "on_each_pair's_order": {"agree": 5, "disagree": 0, "too_close_to_tell": 1}, "mean_difference": 0.1, "mean_absolute_difference_as_percent_of_the_mean_size": 3.3, "mean_absolute_difference_in_changes_between_members_as_percent_of_their_mean_size": 0.0}}}, {"quantity": "Cl 2p3/2 binding energy from the Fermi level, in eV", "methods_and_checks": ["Plane-wave PAW DFT in VASP 6.6.1, as the difference of total energies with and without a core hole, corrected on a surface for the hole's periodic images. Each functional takes the same structure, which r²SCAN+rVV10 in our DFT code relaxed, mostly from a learned potential's proposal. Each element's binding energies are tied to one measured line, so the functionals' agreement on their size shows little, and it's their changes between members that test them. The runs have a frozen core, and on our test molecules r²SCAN's 2p shifts of Al, Si, P and S were on average 6 to 7% larger than all-electron PySCF's, by up to 0.6 eV, and some metals' were off by as large a share or more. A small shift whose initial- and final-state parts nearly cancel can be off by a larger one. A member with unlike atoms of an element gives the sort that its note names. Unless the quantity names an element, that atom can be of another element from one member to the next, as the one that binds comes first. Outside metals each face has its own zero, its vacuum level, so a change of binding energy between faces includes that of their potentials, and spectra wouldn't show it as it stands. Members can differ in their site and coverage, and their own records have the known errors."], "members": [{"member": "SiMe3Cl", "note": "2p3/2 of Cl, bonded to Si of the surface; its sort is unchecked against measurements", "r²SCAN": 198.69, "RPBE": 198.68, "PBEsol": 198.7}, {"member": "SiMe2Cl2", "note": "2p3/2 of Cl, bonded to Si of the surface; its sort is unchecked against measurements", "r²SCAN": 198.79, "RPBE": 198.78, "PBEsol": 198.8}, {"member": "SiMeCl3", "note": "2p3/2 of Cl, bonded to Si of the surface; its sort is unchecked against measurements", "r²SCAN": 198.74, "RPBE": 198.73, "PBEsol": 198.75}, {"member": "SiCl4", "note": "2p3/2 of Cl, bonded to Si of the surface; its sort is unchecked against measurements", "r²SCAN": 198.6, "RPBE": 198.6, "PBEsol": 198.61}], "agreement": {"margin": 0.1, "all methods": {"on_each_member's_sign": {"agree": 4, "disagree": 0}, "on_each_pair's_order": {"agree": 2, "disagree": 0, "too_close_to_tell": 4}}, "RPBE against r²SCAN": {"on_each_member's_sign": {"agree": 4, "disagree": 0}, "on_each_pair's_order": {"agree": 2, "disagree": 0, "too_close_to_tell": 4}, "mean_difference": -0.0075, "mean_absolute_difference_as_percent_of_the_mean_size": 0.0, "mean_absolute_difference_in_changes_between_members_as_percent_of_their_mean_size": 4.8}, "PBEsol against r²SCAN": {"on_each_member's_sign": {"agree": 4, "disagree": 0}, "on_each_pair's_order": {"agree": 2, "disagree": 0, "too_close_to_tell": 4}, "mean_difference": 0.01, "mean_absolute_difference_as_percent_of_the_mean_size": 0.0, "mean_absolute_difference_in_changes_between_members_as_percent_of_their_mean_size": 0.0}}}, {"quantity": "C 1s binding energy from the Fermi level, in eV", "methods_and_checks": ["Plane-wave PAW DFT in VASP 6.6.1, as the difference of total energies with and without a core hole, corrected on a surface for the hole's periodic images. Each functional takes the same structure, which r²SCAN+rVV10 in our DFT code relaxed, mostly from a learned potential's proposal. Each element's binding energies are tied to one measured line, so the functionals' agreement on their size shows little, and it's their changes between members that test them. The runs have a frozen core, and on our test molecules r²SCAN's 2p shifts of Al, Si, P and S were on average 6 to 7% larger than all-electron PySCF's, by up to 0.6 eV, and some metals' were off by as large a share or more. A small shift whose initial- and final-state parts nearly cancel can be off by a larger one. A member with unlike atoms of an element gives the sort that its note names. Unless the quantity names an element, that atom can be of another element from one member to the next, as the one that binds comes first. Outside metals each face has its own zero, its vacuum level, so a change of binding energy between faces includes that of their potentials, and spectra wouldn't show it as it stands. Members can differ in their site and coverage, and their own records have the known errors."], "members": [{"member": "SiMe3Cl", "note": "1s of C in C3H9Si, bonded to 3 H and Si; its sort is unchecked against measurements", "r²SCAN": 283.61, "RPBE": 283.66, "PBEsol": 283.63}, {"member": "SiMe2Cl2", "note": "1s of C in C2H6ClSi, bonded to 3 H and Si; its sort is unchecked against measurements", "r²SCAN": 284.12, "RPBE": 284.17, "PBEsol": 284.13}, {"member": "SiMeCl3", "note": "1s of C in CH3Cl2Si, bonded to 3 H and Si; its sort is unchecked against measurements", "r²SCAN": 284.3, "RPBE": 284.34, "PBEsol": 284.31}], "agreement": {"margin": 0.1, "all methods": {"on_each_member's_sign": {"agree": 3, "disagree": 0}, "on_each_pair's_order": {"agree": 3, "disagree": 0}}, "RPBE against r²SCAN": {"on_each_member's_sign": {"agree": 3, "disagree": 0}, "on_each_pair's_order": {"agree": 3, "disagree": 0}, "mean_difference": 0.0467, "mean_absolute_difference_as_percent_of_the_mean_size": 0.0, "mean_absolute_difference_in_changes_between_members_as_percent_of_their_mean_size": 1.4}, "PBEsol against r²SCAN": {"on_each_member's_sign": {"agree": 3, "disagree": 0}, "on_each_pair's_order": {"agree": 3, "disagree": 0}, "mean_difference": 0.0133, "mean_absolute_difference_as_percent_of_the_mean_size": 0.0, "mean_absolute_difference_in_changes_between_members_as_percent_of_their_mean_size": 1.4}}}, {"quantity": "shift from the substrate's own line, of a surface atom that the species has changed, in eV", "methods_and_checks": ["Plane-wave PAW DFT in VASP 6.6.1, as the difference of total energies with and without a core hole, corrected on a surface for the hole's periodic images. Each functional takes the same structure, which r²SCAN+rVV10 in our DFT code relaxed, mostly from a learned potential's proposal. Each element's binding energies are tied to one measured line, so the functionals' agreement on their size shows little, and it's their changes between members that test them. The runs have a frozen core, and on our test molecules r²SCAN's 2p shifts of Al, Si, P and S were on average 6 to 7% larger than all-electron PySCF's, by up to 0.6 eV, and some metals' were off by as large a share or more. A small shift whose initial- and final-state parts nearly cancel can be off by a larger one. A member with unlike atoms of an element gives the sort that its note names. Unless the quantity names an element, that atom can be of another element from one member to the next, as the one that binds comes first. Outside metals each face has its own zero, its vacuum level, so a change of binding energy between faces includes that of their potentials, and spectra wouldn't show it as it stands. Members can differ in their site and coverage, and their own records have the known errors."], "members": [{"member": "SiMe3Cl", "note": "2p3/2 of surface Si bonded to 4 Ni and Si, and to Cl of the species; its sort is unchecked against measurements", "r²SCAN": 0.29, "RPBE": 0.23, "PBEsol": 0.25}, {"member": "SiMe2Cl2", "note": "2p3/2 of surface Ni bonded to 4 Si, and to Cl of the species; its sort is unchecked against measurements", "r²SCAN": -0.91, "RPBE": -0.89, "PBEsol": -0.88}, {"member": "SiMeCl3", "note": "2p3/2 of surface Ni bonded to 4 Si, and to Cl of the species; its sort is unchecked against measurements", "r²SCAN": -0.89, "RPBE": -0.87, "PBEsol": -0.86}, {"member": "SiCl4", "note": "2p3/2 of surface Ni bonded to 4 Si, and to Cl of the species; its sort is unchecked against measurements", "r²SCAN": -0.89, "RPBE": -0.87, "PBEsol": -0.86}], "agreement": {"margin": 0.1, "all methods": {"on_each_member's_sign": {"agree": 4, "disagree": 0}, "on_each_pair's_order": {"agree": 3, "disagree": 0, "too_close_to_tell": 3}}, "RPBE against r²SCAN": {"on_each_member's_sign": {"agree": 4, "disagree": 0}, "on_each_pair's_order": {"agree": 3, "disagree": 0, "too_close_to_tell": 3}, "mean_difference": 0.0, "mean_absolute_difference_as_percent_of_the_mean_size": 4.0, "mean_absolute_difference_in_changes_between_members_as_percent_of_their_mean_size": 6.7}, "PBEsol against r²SCAN": {"on_each_member's_sign": {"agree": 4, "disagree": 0}, "on_each_pair's_order": {"agree": 3, "disagree": 0, "too_close_to_tell": 3}, "mean_difference": 0.0125, "mean_absolute_difference_as_percent_of_the_mean_size": 4.4, "mean_absolute_difference_in_changes_between_members_as_percent_of_their_mean_size": 5.8}}}]}